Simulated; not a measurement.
{"formula": "Na2SnBr6", "space_group": "P-31m", "property": "effective masses", "method": {"name": "r²SCAN+rVV10 without spin–orbit coupling or phonons, as the bare bands' conductivity masses, averaged over each edge's carriers at 300 K", "program": "The DFT code and BoltzTraP2 26.3.1", "known_error": "In our tests against HSE06 with spin–orbit coupling, r²SCAN's mean masses were 8% off for the electrons of 12 semiconductors and 13% off for the holes of nine, which were mostly too light."}, "notes": ["A carrier's mass is the harmonic mean over directions.", "The distance to the next band is the least at one k-point, among the states within 0.1 eV of the edge.", "Spin–orbit coupling on its heavy atoms can change the masses markedly.", "The remaining notes are on the crystal's structure and ground state.", "The gap of a halide in r²SCAN+rVV10 is typically 25 to 35% too narrow, by our tests."], "values": {"electron_mass_mₑ": 0.7, "electron_masses_by_direction_mₑ": {"in the ab plane": 0.77, "along c": 0.59}, "electron_density_of_states_mass_mₑ": 0.66, "effective_density_of_conduction_states_at_300_K_per_cm3": 1.3e+19, "conduction_bottom_at": "Γ", "distance_to_the_next_conduction_band_eV": 3.81, "hole_mass_mₑ": 2.5, "hole_masses_by_direction_mₑ": {"in the ab plane": 8.1, "along c": 1.0}, "hole_density_of_states_mass_mₑ": 4.5, "effective_density_of_valence_states_at_300_K_per_cm3": 2.4e+20, "valence_top_at": "Γ", "distance_to_the_next_valence_band_eV": 0.03}, "structure": {"cell": {"a": 7.082, "c": 6.402}, "sites": [["Na", "2c", "1/3", "2/3", 0], ["Sn", "1a", 0, 0, 0], ["Br", "6k", 0.3017, 0, 0.2405]], "relaxed_in": "r²SCAN+rVV10", "starting_structure": "a calculated one, made by putting other elements into a structure from the Materials Project or the Crystallography Open Database and relaxing it with the learned potential PET-OMat"}, "ground_state": {"method": "r²SCAN+rVV10", "program": "dft", "energy_above_hull_meV_per_atom": 8, "magnetic_order": "none"}, "notes_on_the_results": {"notes": ["The remaining notes are on the crystal's structure and ground state.", "The crystal lies 8 meV per atom above another structure of this formula, one built by analogy with a form of K₂SnBr₆, in space group P2_1/c."]}, "run_times": {"this_property": ["r²SCAN+rVV10 single point with band energies (9 atoms, 4×4×4 k-mesh, bands at 37 k-points): 18 s on 4 vCPUs (Intel Xeon).", "r²SCAN+rVV10 single point with band energies, 4 runs (9 atoms, 4×4×4 k-mesh): from 6 s (bands at 86 k-points) to 18 s (bands at 320 k-points) on 16 vCPUs, summing to 46 s.", "BoltzTraP2, band interpolation and Boltzmann transport (9 atoms, 7 bands, 250 irreducible k-points): 7 s on 4 vCPUs (AMD EPYC).", "Together these used 14 vCPU-minutes."]}}